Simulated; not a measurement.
{"property": "migration barrier of a dopant or an impurity", "host": "NiSi", "host_structure": "orthorhombic", "guest": "C", "defect": "interstitial C", "definition": "The highest point of the lowest path that was found on which the guest can travel without end in at least one direction, counted from the defect's lowest form (a form is a relaxed local minimum). As for diffusion in equilibrium, the path needn't pass through that form, though a guest that starts there has to get out of it first. The guest may take a host atom's site while that atom stays beside it (within 3.3 Å for the lowest form, unless the path has a lower one, and about 4.7 Å on the way). It leaves out the energy to form the defect, and any trapping at others.", "method": "Plane-wave PAW DFT in our DFT code, on the host's r²SCAN lattice, with the supercell fixed and all atoms free. Forms were relaxed from many starts and joined by climbing-image elastic bands, in r²SCAN at 420 eV, in 96 sites with 2×2×2 k-points. In all it took 33 relaxations and 32 bands in r²SCAN. r²SCAN's barrier is from single points on the deciding structures, at 520 eV with 4×4×4 k-points. It has no spin polarisation. There is no zero-point, thermal, spin–orbit or added dispersion term.", "known_errors": "r²SCAN missed 13 measured barriers of H, C, N and O in elemental metals by 0.18 eV on average (at worst 0.60 too high). No compound was checked. The search can miss a lower form or path. A second one, with other random starts and twice the effort, moved 3 of 97 barriers by over 0.1 eV. VASP, on the same structures, came within 0.02 eV of 18 r²SCAN barriers of closed-shell defects in hosts with a gap, on average, and 0.11 at worst.", "migration_barrier_eV": {"r2SCAN": 1.01}, "r2SCAN_barrier_is_for_travel": "along [1 0 0]", "directions": {"about": "These are r²SCAN's as relaxed, and those by extent count from form A. Directions and planes are in the conventional cell, and stand for their equivalents, which together may span more dimensions than one path does. All but the lowest had a lighter search, and so are upper bounds.", "r2SCAN_barriers_by_extent_of_travel_eV": {"along [1 0 0]": 1.02, "in all three dimensions": 1.17}}, "path": {"about": "Structures and energies here are r²SCAN's as relaxed, before the final single points, and energies count from form A. A letter stands for all of a form's copies by symmetry, and a hop may be taken either way. Up to five of the lowest forms are listed, with those on the path. Other atoms than those named may lie well off their sites.", "forms": {"A": {"r2SCAN_energy_eV": 0.0, "is": "C between the sites. Nearest to the guest are 2 Si at 1.81 to 1.90 Å and 3 Ni at 1.90 to 2.00 Å."}, "B": {"r2SCAN_energy_eV": 0.12, "is": "C 0.8 Å from a site of Ni, with a displaced Ni atom 2.0 Å from it. Nearest to the guest are 2 Si at 1.91 to 1.92 Å, 2 Ni at 2.02 to 2.04 Å and 2 Si at 2.13 to 2.15 Å."}, "C": {"r2SCAN_energy_eV": 0.76, "is": "C between the sites. Nearest to the guest are 2 Ni at 1.83 to 1.97 Å and 3 Si at 1.84 to 1.97 Å."}, "D": {"r2SCAN_energy_eV": 1.42, "is": "C between the sites. Nearest to the guest are 1 Si at 1.86 Å, 5 Ni at 2.13 to 2.32 Å and 3 Si at 2.15 to 2.19 Å."}}, "hops": [{"hop": 1, "between": ["C", "B"], "largest_moves": "C by 1.4 Å and Ni by 1.2 Å", "r2SCAN_energies_along_it_eV": [0.76, 0.86, 0.73, 0.59, 0.31, 0.17, 0.12]}, {"hop": 2, "between": ["C", "B"], "largest_moves": "C by 1.7 Å and Ni by 1.3 Å", "r2SCAN_energies_along_it_eV": [0.77, 0.88, 1.02, 0.76, 0.58, 0.36, 0.13], "is_the_highest": true}], "a_sequence_of_hops_that_repeats": [1, 2], "at_the_highest_saddle": "Nearest to the guest are 2 Ni at 1.81 to 1.89 Å, 2 Si at 1.83 to 1.87 Å and 1 Si at 2.24 Å.", "r2SCAN_top_of_the_lowest_path_found_that_passes_through_A_as_relaxed_eV": 1.21}, "r2SCAN_as_relaxed_by_sites_in_the_supercell_eV": {"96": 1.01}, "structures": {"about": "The cells are the host's r²SCAN ones. The atoms are those within 4.5 Å of the guest, in Å from it, as r²SCAN relaxed them. The saddle needn't lie beside the lowest form.", "space_group": "Pnma (62)", "conventional_cell_ang": [[5.101, 0.0, 0.0], [0.0, 3.352, 0.0], [0.0, 0.0, 5.566]], "supercell_ang": [[0.0, 0.0, -11.131], [0.0, -10.057, -5.566], [-10.202, 0.0, -5.566]], "lowest_form": ["C 0.00 0.00 0.00", "Si -1.80 -0.16 0.16", "Si 0.96 -0.13 -1.63", "Ni 0.09 -0.41 1.86", "Ni -0.05 1.84 -0.60", "Ni 0.00 -1.95 -0.44", "Si 1.47 1.40 1.04", "Si 1.74 -1.93 1.12", "Ni 2.54 1.55 -1.12", "Ni -2.61 1.56 -1.12", "Si -0.92 1.57 -2.71", "Ni 2.55 -1.87 -1.09", "Si -0.90 -1.89 -2.62", "Ni -2.59 -1.88 -1.10", "Si -0.87 1.45 2.95", "Ni -2.48 -0.19 2.36", "Si 3.45 -0.15 0.16", "Ni 2.60 -0.17 2.37", "Ni 0.05 3.17 1.70", "Si -1.66 3.22 0.19", "Si -0.92 -1.94 3.08", "Ni 0.06 -0.19 -3.81", "Si 0.96 3.30 -1.82", "Si -1.61 -3.54 0.18", "Ni 0.06 -3.50 1.72", "Si -3.45 1.51 1.10", "Ni -2.48 -0.17 -3.17", "Si 0.94 -3.56 -1.70", "Si 0.94 -0.23 3.97", "Si -3.46 -1.88 1.11", "Ni 2.61 -0.16 -3.19"], "highest_saddle": ["C 0.00 0.00 0.00", "Ni 1.38 0.68 0.95", "Si -0.12 0.31 -1.80", "Si -0.52 -1.36 1.18", "Ni -1.84 0.41 -0.06", "Si 1.83 -1.20 -0.49", "Si -0.56 1.92 1.26", "Si 2.04 2.06 -0.63", "Ni -1.56 -1.45 -2.18", "Ni 0.99 -3.02 0.68", "Ni 1.03 -1.36 -2.78", "Ni 1.09 -1.34 2.82", "Si -2.48 0.34 2.18", "Ni -1.53 2.08 -2.15", "Si 0.11 -3.04 -1.52", "Ni -1.57 -3.05 -0.01", "Si -3.20 -1.40 -0.60", "Ni 1.05 2.01 -2.77", "Ni 3.62 0.33 0.03", "Ni 1.10 2.09 2.90", "Si 2.86 0.34 2.42", "Ni 1.00 3.62 0.69", "Si -3.25 2.07 -0.60", "Ni -1.45 -1.31 3.40", "Ni -1.56 3.61 0.01", "Si 0.11 3.67 -1.50", "Si 0.15 0.35 4.05", "Si -2.45 0.33 -3.36", "Ni -4.18 0.31 0.66", "Ni -1.48 1.99 3.45", "Si 2.66 0.33 -3.36", "Ni 3.55 -1.32 -2.07", "Si -2.42 -3.02 2.19"]}, "warnings_in_any_run_including_those_set_aside": {"cutoff_below_recommended": "The cutoff of 420 eV is below the recommended 500 eV.", "neb_end_point": "The first end point is at least 0.021 eV higher than another geometry on the same side of the energy maximum, so the barrier from this end point is underestimated."}, "run_times": ["a stretch of the search, which is many r²SCAN relaxations and elastic bands, in our DFT code, 4 runs (97 atoms): 785 to 6,182 s each on 16 vCPUs (AMD EPYC).", "r²SCAN single point, at the higher cutoff and on the finer mesh, in our DFT code, 6 runs (97 atoms): 159 to 181 s each on 16 vCPUs (AMD EPYC)."]}